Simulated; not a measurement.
{"material": "GaN with Lu on 16.7% of the cation sites, as a (0001) film at +3% biaxial strain", "series": ["GaN with 8 X on cation sites, in a cell of 48 formula units, as a film at +3% strain: the element X changes", "GaN with n Lu on cation sites, in a cell of 48 formula units, as a film at +3% strain: the number n changes", "GaN with 8 Lu on cation sites, in a cell of 48 formula units, as a film: the strain changes"], "method": "Plane-wave PAW DFT in our DFT code, with static nuclei, in a neutral periodic cell of 48 formula units, Ga40Lu8N48. Structures were searched with the learned potential PET-MAD, which also proposed the steps, and relaxed on r²SCAN+rVV10's forces at the k-point (¼, ¼, ¼). Values in r²SCAN, PBEsol and LDA are each relaxed again in that functional, on its own lattice, and HSE06's are single points on the r²SCAN+rVV10 structures. Energies, gaps and charges are taken on four k-points that include Γ, after a search for lower electronic states, which also tries spin in the main method, and in the others if the gap is narrow. A gap is between the last filled and the first empty level there, a defect's included. The smooth cutoff is centred at 570 eV, or 510 eV in HSE06. The film is a bulk cell with no surfaces, whose plane is held at this strain from the same composition's stress-free wurtzite phase (positive is tensile). Its height is free. The cations are in one fixed quasi-random arrangement. Coordinations are Hoppe's effective ones, with their weighted bond lengths. The layered structure is the wurtzite's own cell, relaxed with each column's mean buckling held at zero, so it needn't be a minimum. Two cells' levels are lined up by the mean electrostatic potential at their N atoms. There is no vibrational, surface or interface energy.", "known_errors": ["The checks against measurements give mean differences, for r²SCAN+rVV10 unless another method is named. Our marks were set beforehand. A value's is in brackets, and changes between compositions or stresses have to be within 50% of their size, with 80% going the right way.", "The lattice constant a, against AlScN and GaScN films: 0.8% off on 13 values (mark 1%); the changes are 31% off; 9 of 9 go the right way. This met our marks.", "The ratio c/a, against AlScN, AlBN, GaScN and ZnMgO films: 0.9% off on 20 values (mark 1.5%); the changes are 33% off; 12 of 12 go the right way. This met our marks.", "The HSE06 gap, against AlScN, AlBN, AlYN and ZnMgO films: 12% off on 13 values (mark 10%); the changes are 39% off; 7 of 8 go the right way. This missed our marks.", "The dopant's share past which rock salt is lower than wurtzite, against where it first appears in films: 33% off on 4 values (mark 25%). This missed our marks. It's 49% against 35 to 40% in AlScN, 37% against 58% in ZnMgO, and 19% against 30% in AlCrN.", "Other dopants weren't checked, nor the effects of vacancies or strain.", "VASP's r²SCAN+rVV10 differs by 1% on 7 energies (of 339 meV per formula unit on average).", "In undoped crystals, on 33 energies (of 350 meV per formula unit on average), the differences from the RPA are 3% for r²SCAN+rVV10, 5% for r²SCAN, 9% for PBEsol, 6% for LDA and 4% for HSE06.", "A doped cell's stress-free phases are searched twice, the second time harder. So a lower form may remain.", "Another quasi-random arrangement of the dopants changed 36 energies between phases by 5% on average, and 27 meV per formula unit at most."], "energy_over_the_wurtzite_phase_meV_per_formula_unit": {"layered hexagonal (held flat)": {"r²SCAN+rVV10": 315.7, "r²SCAN": 321.5, "PBEsol": 296.3, "LDA": 307.3, "HSE06": 332.6, "methods_agree_on_the_sign": "yes"}}, "lowest_of_these": {"r²SCAN+rVV10": "wurtzite", "r²SCAN": "wurtzite", "PBEsol": "wurtzite", "LDA": "wurtzite", "HSE06": "wurtzite"}, "changes": {"from": "GaN with Lu on 16.7% of the cation sites, as a (0001) film at 0% biaxial strain", "the layered hexagonal (held flat) phase's energy over the wurtzite phase's, in meV per formula unit": {"r²SCAN+rVV10": -139.6, "r²SCAN": -129.0, "PBEsol": -134.9, "LDA": -145.3, "HSE06": -129.8, "methods_agree_on_the_sign": "yes"}, "the wurtzite phase's gap, in eV": {"r²SCAN+rVV10": -0.48, "r²SCAN": -0.48, "PBEsol": -0.46, "LDA": -0.48, "HSE06": -0.48, "methods_agree_on_the_sign": "yes"}, "the wurtzite phase's last filled and first empty levels, in eV": {"HSE06": [0.25, -0.23]}}, "phases": {"wurtzite": {"search": "PET-MAD relaxed 17 starts, of which 17 kept this phase, and r²SCAN+rVV10 refined 1.", "r²SCAN+rVV10": {"a_A": 3.363, "c_A": 5.106, "c_over_a": 1.518, "mean_u": 0.3919, "least_and_most_buckling_of_a_column_A": [0.29, 0.62], "volume_per_cation_site_A3": 25.01, "by_element": {"Ga": {"coordination": 4.0, "bond_A": 1.982, "bader_charge_e": 1.63}, "Lu": {"coordination": 4.0, "bond_A": 2.19, "bader_charge_e": 1.98}, "N": {"coordination": 3.8, "bond_A": 2.002, "bader_charge_e": -1.69}}, "mean_stress_in_the_plane_GPa": 9.5}, "r²SCAN": {"a_A": 3.371, "c_A": 5.122}, "PBEsol": {"a_A": 3.367, "c_A": 5.113}, "LDA": {"a_A": 3.335, "c_A": 5.065}, "gap_eV": {"r²SCAN+rVV10": 1.94, "r²SCAN": 1.94, "PBEsol": 1.52, "LDA": 1.73, "HSE06": 2.78}}, "layered hexagonal (held flat)": {"r²SCAN+rVV10": {"a_A": 3.363, "c_A": 4.769, "c_over_a": 1.418, "mean_u": 0.5, "least_and_most_buckling_of_a_column_A": [0.0, 0.0], "volume_per_cation_site_A3": 23.36, "by_element": {"Ga": {"coordination": 3.4, "bond_A": 1.93, "bader_charge_e": 1.68}, "Lu": {"coordination": 4.5, "bond_A": 2.176, "bader_charge_e": 1.96}, "N": {"coordination": 3.3, "bond_A": 1.955, "bader_charge_e": -1.72}}, "mean_stress_in_the_plane_GPa": -4.7}, "r²SCAN": {"a_A": 3.371, "c_A": 4.803}, "PBEsol": {"a_A": 3.367, "c_A": 4.772}, "LDA": {"a_A": 3.335, "c_A": 4.723}, "gap_eV": {"r²SCAN+rVV10": 1.69, "r²SCAN": 1.66, "PBEsol": 1.25, "LDA": 1.49, "HSE06": 2.51}, "last_filled_and_first_empty_levels'_shifts_from_the_wurtzite_phase_eV": {"HSE06": [0.51, 0.24]}}}, "r²SCAN+rVV10_structure_of_the_wurtzite_phase": {"cell_A": [[10.089, 0.0, 0.0], [0.0, 11.65, 0.0], [0.0, 0.0, 10.212]], "fractional_positions": {"Ga": "0.0025 0.0007 0.0012; 0.1638 0.2473 0.9997; 0.9985 0.1626 0.2516; 0.1602 0.4089 0.2500; 0.9937 0.0002 0.5021; 0.1585 0.2499 0.5024; 0.9979 0.1670 0.7508; 0.1629 0.4119 0.7522; 0.0080 0.5039 0.9991; 0.1580 0.7557 0.0015; 0.0035 0.6731 0.2530; 0.1559 0.9216 0.2503; 0.9944 0.4982 0.5052; 0.1564 0.7557 0.5026; 0.9968 0.6680 0.7497; 0.1601 0.9216 0.7528; 0.3282 0.9996 0.0057; 0.4993 0.2512 0.0039; 0.3298 0.1730 0.2486; 0.5047 0.4033 0.2555; 0.5051 0.2434 0.4995; 0.3305 0.1600 0.7532; 0.3311 0.4904 0.0122; 0.4975 0.7537 0.9993; 0.5065 0.9243 0.2530; 0.5093 0.7534 0.5052; 0.4972 0.9185 0.7494; 0.8345 0.2493 0.9989; 0.6697 0.1603 0.2538; 0.6742 0.9978 0.5059; 0.8339 0.2502 0.5039; 0.6691 0.1668 0.7485; 0.8393 0.4194 0.7564; 0.6616 0.4980 0.9992; 0.8445 0.7508 0.0009; 0.8379 0.9199 0.2534; 0.6774 0.5007 0.5074; 0.8346 0.7497 0.5037; 0.6760 0.6721 0.7548; 0.8418 0.9144 0.7498", "Lu": "0.3315 0.0017 0.4854; 0.5028 0.4092 0.7400; 0.3280 0.6728 0.2337; 0.3280 0.4952 0.4788; 0.3286 0.6697 0.7488; 0.6682 0.0003 0.9863; 0.8387 0.4136 0.2395; 0.6691 0.6711 0.2413", "N": "0.9981 0.0039 0.1923; 0.1603 0.2467 0.1909; 0.9963 0.1638 0.4446; 0.1408 0.4066 0.4395; 0.9981 0.0044 0.6935; 0.1641 0.2462 0.6956; 0.9987 0.1657 0.9421; 0.1668 0.4128 0.9457; 0.0190 0.5129 0.1882; 0.1501 0.7655 0.1899; 0.9978 0.6639 0.4456; 0.1459 0.9137 0.4399; 0.0016 0.5003 0.6982; 0.1480 0.7615 0.6937; 0.0027 0.6655 0.9404; 0.1654 0.9197 0.9456; 0.3306 0.0042 0.2043; 0.5026 0.2417 0.1957; 0.3301 0.1866 0.4386; 0.5213 0.4075 0.4529; 0.3281 0.9970 0.6985; 0.4985 0.2267 0.6889; 0.3322 0.1657 0.9470; 0.4945 0.4157 0.9526; 0.3339 0.4794 0.2117; 0.5004 0.7712 0.1871; 0.3322 0.6845 0.4552; 0.5192 0.9134 0.4446; 0.3187 0.4919 0.6903; 0.5164 0.7568 0.6969; 0.3287 0.6615 0.9706; 0.4817 0.9122 0.9398; 0.6711 0.9999 0.1990; 0.8335 0.2326 0.1896; 0.6713 0.1622 0.4468; 0.8340 0.4153 0.4525; 0.6720 0.9990 0.7042; 0.8337 0.2527 0.6963; 0.6660 0.1841 0.9384; 0.8374 0.4189 0.9531; 0.6516 0.4913 0.1884; 0.8502 0.7601 0.1909; 0.6702 0.6648 0.4537; 0.8341 0.9149 0.4467; 0.6842 0.5094 0.7001; 0.8368 0.7520 0.6950; 0.6690 0.6688 0.9517; 0.8519 0.9092 0.9394"}}, "run_times": ["one phase's search with PET-MAD, and its r²SCAN+rVV10 relaxations in our DFT code (96 atoms): 163 s on 4 vCPUs (AMD EPYC).", "one phase's search with PET-MAD, and its r²SCAN+rVV10 relaxations in our DFT code (96 atoms): 118 s on 8 vCPUs (AMD EPYC).", "one phase's r²SCAN+rVV10 relaxations in our DFT code as a clamped film, with starts and steps from PET-MAD (96 atoms): 209 s on 8 vCPUs (Intel Xeon).", "one route's r²SCAN+rVV10 relaxations and elastic bands in our DFT code, with starts and steps from PET-MAD (96 atoms): 1,477 s on 8 vCPUs (Intel Xeon).", "r²SCAN+rVV10 single points in our DFT code, with a search for lower electronic states and Bader charges (96 atoms): 1,624 s on 8 vCPUs (Intel Xeon).", "the phases, bands and saddle relaxed again in r²SCAN, in our DFT code, with steps from PET-MAD (96 atoms): 1,968 s on 8 vCPUs (Intel Xeon).", "r²SCAN single points in our DFT code, with a search for lower electronic states (96 atoms): 248 s on 8 vCPUs (Intel Xeon).", "the phases, bands and saddle relaxed again in PBEsol, in our DFT code, with steps from PET-MAD (96 atoms): 903 s on 8 vCPUs (Intel Xeon).", "PBEsol single points in our DFT code, with a search for lower electronic states (96 atoms): 400 s on 8 vCPUs (Intel Xeon).", "the phases, bands and saddle relaxed again in LDA, in our DFT code, with steps from PET-MAD (96 atoms): 391 s on 8 vCPUs (AMD EPYC).", "LDA single points in our DFT code, with a search for lower electronic states (96 atoms): 115 s on 8 vCPUs (Intel Xeon).", "HSE06 single points in our DFT code, with a search for lower electronic states (96 atoms): 34 s on one H100."]}